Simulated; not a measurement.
{"material": "amorphous SiO₂/largely crystalline HfO₂ with an oxide layer of 75% Zr and 25% P", "family": "dipole layers between amorphous silica and largely crystalline hafnia", "design": {"dopant": "P", "codopant": "Zr", "share": 75}, "added_cations_1e14_per_cm2": {"P": 1.81, "Zr": 5.44}, "method": "Learned potentials made this structure. NEP89 quenched the two films, and PET-MAD relaxed them, and then, with every mass set to 25 u, melted the middle of the stack at 5000 K, held it at 3200 K for 4.5 ps, cooled it to 1400 K in 9 ps and then to 100 K, and relaxed it. r²SCAN at 500 eV (PAW, Γ point, dipole correction) then relaxed it for up to 12 steps, towards 0.12 eV/Å. Atoms tagged 0 stayed where the potentials put them, and those tagged 2 moved as one body. The undoped stacks' and crystalline oxides' values were calculated beforehand in the DFT code, with the same PAW files. A threshold shift is the vacuum step of a blank, which is the same stack with a layer of HfO₂, less this stack's. In trials with P alone, no chain of bonds joined the silica to the hafnia in 3 of 16 cells. The shift of such a cell is that of two separate faces with the oxide between them, and not of a bonded gate stack.", "check_against_measurements": "This method missed its check: for six elements, differences between mean shifts were 0.32 V off, where 0.25 was allowed and predicting no change gives 0.44. That supports a large change's direction, and not its size. The other quantities are unchecked. No measured shift was compared for P. No measured shift was compared for Zr.", "limits": "There is no silicon channel, gate metal or fixed charge, and the layer was put at the interface by hand. The potentials have no explicit long-range electrostatics. PET-MAD's energies favour large dipoles more than r²SCAN's do, so it probably exaggerates differences between layers. The slab's free faces can set its gap. The melt's height is fixed by an assumed volume for each oxide, which the added thickness mostly repeats.", "note": "This is one small glass. Its step scatters from glass to glass by 0.6 to 1.2 V, depending on the layer, so only the mean of many is a prediction. A state's shares are as the DFT code divides it among the atoms, and another division would give other shares.", "zero_of_the_shifts": "The blank only adds HfO₂ to HfO₂, which should shift nothing, yet its vacuum step lies 0.26 ± 0.05 V from that of the stack with no layer, for an unknown cause. So the zero of these shifts is unsure by about that much, and those from the blank were mostly more negative than the measured ones. This layer's mean shift is negative from the blank and positive from the stack with no layer, so the calculation doesn't show which way it moves a threshold.", "threshold_shift_of_all_cells_V": {"mean": -0.114, "standard_error": 0.075, "cells": 125, "mean_from_the_stack_with_no_layer": 0.138}, "r2SCAN": {"vacuum_step_hafnia_less_silica_eV": -0.318, "slab_gap_eV": 3.839, "highest_filled_state_shares": {"O": 0.95, "Si": 0.0, "Hf": 0.05, "Zr": 0.01, "P": 0.0}, "lowest_empty_state_shares": {"O": 0.33, "Si": 0.03, "Hf": 0.02, "Zr": 0.61, "P": 0.01}, "threshold_shift_V": -0.478, "largest_force_left_eV_per_angstrom": 0.091, "dopants": {"P": {"effective_coordination_number": 3.98, "oxygen_bond_angstrom": 1.536, "share_of_its_oxygens_on_Si": 0.12, "share_of_its_oxygens_on_Hf": 0.25}, "Zr": {"effective_coordination_number": 5.05, "oxygen_bond_angstrom": 2.074, "share_of_its_oxygens_on_Si": 0.32, "share_of_its_oxygens_on_Hf": 0.68}}, "Si_O_Si_bridges": 40, "oxygens_on_one_Si": 16, "O_O_bonds": 0}, "structure_from_the_learned_potentials": {"cell_angstrom": [10.5, 10.5, 29.0], "elements": "O Si O O Si O O O Si O O O Si Si O O Si O O Si Si Si O O O O O O O Si Si O O Si O Si Si O Si O O O O O O O Si O O Si O Si O Si O Si O O O Si O O O Si O O Si Si O O O O O O Hf O O Hf O Hf O Hf O O Hf O O O O O O Hf O O Hf Hf O O Hf O Hf O O O O O O Hf Hf Hf O Hf O Hf Hf O Hf O O O O Hf O O O Hf Hf O O Hf O O O Hf O O Hf O O O Hf O O O Zr Zr O P O Zr O O O O O O O O O O Zr O O Zr Zr O P O O", "tags": "1110100111100111100000000110110111001101000010001111101001101001000010112221222212112121221121211111221121111122211211221122122112221211122212211111111111111111111111111", "positions_angstrom": [[4.98, 7.721, 18.699], [8.972, 7.74, 16.918], [6.05, 6.234, 8.898], [5.727, 4.44, 7.138], [4.486, 7.547, 11.567], [9.86, 3.636, 5.739], [4.069, 10.345, 7.477], [8.212, 7.5, 10.473], [2.376, 4.58, 17.207], [6.616, 3.599, 9.204], [5.362, 6.164, 11.573], [3.89, 1.062, 5.135], [5.192, 7.603, 5.923], [6.084, 1.179, 10.84], [1.18, 4.358, 9.617], [3.284, 5.693, 8.887], [1.663, 5.786, 9.001], [2.062, 2.992, 5.487], [9.553, 6.292, 5.897], [6.739, 4.906, 8.296], [4.602, 10.347, 5.932], [10.162, 10.208, 6.365], [0.714, 2.523, 7.675], [4.682, 3.587, 5.051], [3.867, 2.398, 7.393], [8.184, 8.262, 12.794], [2.435, 2.812, 11.531], [0.279, 1.008, 5.567], [8.959, 2.437, 9.056], [8.512, 8.637, 9.19], [3.622, 2.554, 5.774], [1.276, 6.91, 10.092], [4.785, 1.727, 11.661], [9.2, 8.438, 11.548], [6.201, 0.14, 6.1], [4.479, 6.776, 8.766], [1.485, 7.142, 11.671], [0.598, 1.761, 10.117], [4.22, 1.172, 8.419], [3.156, 1.15, 9.632], [7.399, 4.626, 5.163], [4.439, 8.884, 5.225], [8.222, 4.952, 7.61], [5.248, 6.187, 5.128], [5.651, 1.069, 9.257], [1.017, 6.368, 7.604], [5.783, 4.693, 5.546], [9.318, 7.638, 8.232], [0.202, 8.1, 12.04], [1.073, 3.195, 10.758], [2.737, 0.128, 12.068], [3.228, 1.406, 11.248], [8.325, 0.549, 18.09], [8.778, 4.847, 6.063], [6.598, 10.356, 11.611], [7.301, 9.563, 6.602], [8.658, 9.953, 5.823], [2.912, 7.855, 11.978], [5.224, 8.393, 12.723], [10.303, 7.266, 6.988], [7.37, 2.119, 11.122], [10.142, 0.188, 7.919], [4.367, 7.405, 7.293], [7.914, 3.198, 10.067], [7.586, 9.566, 8.205], [0.325, 8.695, 6.334], [10.347, 1.604, 8.686], [0.586, 2.57, 6.059], [8.114, 4.625, 10.831], [6.732, 8.081, 6.2], [9.256, 9.574, 10.343], [4.418, 7.896, 9.951], [8.698, 9.429, 21.935], [5.199, 6.706, 22.134], [1.699, 8.18, 23.52], [7.409, 8.265, 19.406], [3.44, 1.784, 23.944], [10.445, 0.344, 22.414], [5.192, 4.177, 21.938], [10.445, 5.593, 22.421], [7.147, 0.264, 20.334], [5.201, 8.179, 23.524], [3.836, 10.496, 20.204], [1.752, 5.994, 16.612], [6.946, 0.342, 22.421], [1.685, 10.068, 16.004], [6.944, 1.782, 23.949], [5.82, 2.596, 19.318], [10.449, 9.475, 23.887], [1.696, 6.706, 22.132], [1.983, 1.247, 18.353], [7.863, 2.102, 19.251], [1.695, 1.456, 22.128], [8.151, 3.658, 18.08], [8.693, 2.929, 23.525], [6.648, 9.553, 13.373], [10.424, 8.219, 20.331], [1.185, 3.873, 18.127], [9.527, 1.252, 14.533], [7.457, 8.3, 16.66], [1.693, 2.928, 23.521], [6.952, 9.476, 23.897], [8.114, 10.39, 14.766], [10.477, 1.858, 16.072], [3.448, 7.036, 23.944], [2.476, 3.722, 15.821], [3.98, 1.81, 16.886], [4.638, 4.39, 19.766], [1.22, 8.203, 16.59], [1.521, 7.17, 20.034], [10.445, 1.781, 23.945], [3.446, 5.593, 22.419], [8.698, 6.706, 22.133], [1.93, 1.597, 16.32], [1.198, 2.176, 19.912], [8.695, 1.459, 22.132], [6.552, 6.707, 18.167], [8.713, 6.352, 17.791], [3.451, 9.478, 23.895], [10.45, 7.033, 23.948], [0.191, 5.643, 20.1], [9.081, 9.477, 19.712], [5.204, 9.426, 21.939], [5.196, 1.455, 22.135], [2.018, 7.847, 14.663], [8.7, 8.18, 23.522], [6.946, 5.591, 22.422], [10.01, 7.456, 15.737], [3.303, 5.805, 20.374], [3.446, 0.342, 22.418], [6.936, 4.224, 23.899], [1.702, 9.427, 21.934], [1.577, 5.835, 12.572], [5.193, 2.93, 23.523], [5.532, 10.414, 18.091], [10.462, 0.516, 20.29], [6.992, 10.452, 16.645], [8.687, 4.178, 21.94], [6.95, 7.032, 23.949], [1.693, 4.177, 21.938], [4.179, 1.408, 18.863], [10.438, 4.224, 23.895], [3.442, 4.227, 23.896], [6.372, 5.44, 19.687], [7.34, 6.04, 12.023], [4.959, 1.914, 15.195], [3.779, 4.642, 17.973], [5.544, 5.355, 14.936], [9.09, 5.439, 13.051], [9.785, 4.626, 18.563], [3.008, 1.186, 14.56], [5.544, 10.4, 14.846], [6.59, 5.893, 13.948], [6.653, 1.817, 16.209], [10.476, 3.68, 11.856], [3.224, 2.797, 20.041], [8.99, 2.97, 13.638], [5.926, 5.782, 16.359], [9.822, 2.939, 19.763], [2.043, 7.954, 18.354], [2.098, 5.72, 14.52], [5.454, 3.827, 14.737], [0.469, 4.341, 14.286], [5.558, 9.246, 19.789], [2.136, 9.932, 13.85], [0.355, 0.198, 13.585], [9.89, 4.167, 13.234], [4.119, 5.866, 14.567], [9.865, 8.812, 17.788]]}, "structure_after_r2SCAN": {"cell_angstrom": [10.5, 10.5, 29.0], "elements": "O Si O O Si O O O Si O O O Si Si O O Si O O Si Si Si O O O O O O O Si Si O O Si O Si Si O Si O O O O O O O Si O O Si O Si O Si O Si O O O Si O O O Si O O Si Si O O O O O O Hf O O Hf O Hf O Hf O O Hf O O O O O O Hf O O Hf Hf O O Hf O Hf O O O O O O Hf Hf Hf O Hf O Hf Hf O Hf O O O O Hf O O O Hf Hf O O Hf O O O Hf O O Hf O O O Hf O O O Zr Zr O P O Zr O O O O O O O O O O Zr O O Zr Zr O P O O", "tags": "1110100111100111100000000110110111001101000010001111101001101001000010112221222212112121221121211111221121111122211211221122122112221211122212211111111111111111111111111", "positions_angstrom": [[4.779, 7.614, 18.475], [8.761, 7.636, 16.671], [6.053, 6.237, 8.893], [5.727, 4.44, 7.138], [4.399, 7.473, 11.522], [9.86, 3.636, 5.739], [4.069, 10.345, 7.477], [8.152, 7.486, 10.423], [2.202, 4.489, 17.04], [6.582, 3.549, 9.135], [5.213, 6.059, 11.474], [3.89, 1.062, 5.135], [5.192, 7.603, 5.923], [6.039, 1.153, 10.868], [1.182, 4.348, 9.602], [3.28, 5.695, 8.888], [1.659, 5.777, 8.991], [2.062, 2.992, 5.487], [9.553, 6.292, 5.897], [6.739, 4.906, 8.296], [4.602, 10.347, 5.932], [10.162, 10.208, 6.365], [0.714, 2.523, 7.675], [4.682, 3.587, 5.051], [3.867, 2.398, 7.393], [8.105, 8.158, 12.759], [2.383, 2.797, 11.551], [0.279, 1.008, 5.567], [8.943, 2.412, 9.043], [8.5, 8.627, 9.186], [3.622, 2.554, 5.774], [1.226, 6.915, 10.044], [4.723, 1.683, 11.68], [9.136, 8.383, 11.541], [6.201, 0.14, 6.1], [4.479, 6.776, 8.766], [1.415, 7.09, 11.626], [0.589, 1.75, 10.11], [4.22, 1.172, 8.419], [3.13, 1.198, 9.602], [7.399, 4.626, 5.163], [4.439, 8.884, 5.225], [8.222, 4.952, 7.61], [5.248, 6.187, 5.128], [5.628, 1.03, 9.28], [1.017, 6.368, 7.604], [5.783, 4.693, 5.546], [9.318, 7.638, 8.232], [0.135, 8.032, 12.03], [1.041, 3.196, 10.747], [2.64, 0.074, 11.955], [3.167, 1.39, 11.225], [8.152, 0.514, 17.961], [8.778, 4.847, 6.063], [6.563, 10.346, 11.661], [7.301, 9.563, 6.602], [8.658, 9.953, 5.823], [2.838, 7.806, 11.944], [5.193, 8.282, 12.649], [10.303, 7.266, 6.988], [7.317, 2.113, 11.101], [10.142, 0.188, 7.919], [4.367, 7.405, 7.293], [7.868, 3.171, 10.025], [7.586, 9.566, 8.205], [0.325, 8.695, 6.334], [10.347, 1.604, 8.686], [0.586, 2.57, 6.059], [8.036, 4.636, 10.72], [6.732, 8.081, 6.2], [9.229, 9.544, 10.362], [4.383, 7.91, 9.927], [8.443, 9.314, 21.716], [4.944, 6.591, 21.916], [1.445, 8.065, 23.301], [7.192, 8.179, 19.169], [3.186, 1.669, 23.725], [10.191, 0.228, 22.195], [4.937, 4.061, 21.719], [10.191, 5.477, 22.202], [6.893, 0.152, 20.13], [4.946, 8.064, 23.306], [3.61, 10.385, 19.988], [1.565, 5.91, 16.477], [6.692, 0.227, 22.202], [1.458, 9.998, 15.818], [6.69, 1.666, 23.73], [5.633, 2.509, 19.172], [10.194, 9.36, 23.668], [1.442, 6.59, 21.913], [1.813, 1.143, 18.178], [7.704, 2.037, 19.188], [1.44, 1.341, 21.909], [7.925, 3.562, 17.969], [8.438, 2.813, 23.306], [6.566, 9.45, 13.378], [10.183, 8.118, 20.124], [1.019, 3.748, 17.928], [9.377, 1.22, 14.364], [7.254, 8.216, 16.397], [1.438, 2.812, 23.302], [6.697, 9.36, 23.678], [8.012, 10.339, 14.681], [10.326, 1.821, 15.886], [3.193, 6.921, 23.725], [2.328, 3.667, 15.631], [3.814, 1.762, 16.719], [4.442, 4.29, 19.584], [1.007, 8.13, 16.423], [1.289, 7.084, 19.839], [10.19, 1.666, 23.726], [3.192, 5.477, 22.2], [8.443, 6.591, 21.914], [1.77, 1.514, 16.169], [1.012, 2.078, 19.736], [8.441, 1.344, 21.913], [6.372, 6.596, 18.004], [8.516, 6.255, 17.556], [3.196, 9.363, 23.677], [10.195, 6.918, 23.73], [-0.044, 5.558, 19.85], [8.858, 9.379, 19.504], [4.949, 9.311, 21.72], [4.942, 1.34, 21.916], [1.874, 7.759, 14.535], [8.445, 8.064, 23.303], [6.691, 5.476, 22.204], [9.828, 7.359, 15.514], [3.067, 5.702, 20.16], [3.191, 0.227, 22.199], [6.681, 4.109, 23.68], [1.448, 9.312, 21.716], [1.506, 5.732, 12.44], [4.938, 2.815, 23.305], [5.331, 10.327, 17.9], [10.212, 0.431, 20.081], [6.846, 10.38, 16.547], [8.432, 4.063, 21.722], [6.696, 6.917, 23.731], [1.438, 4.062, 21.719], [3.998, 1.32, 18.693], [10.184, 4.109, 23.676], [3.187, 4.112, 23.677], [6.172, 5.365, 19.546], [7.213, 6.02, 11.94], [4.809, 1.816, 15.033], [3.613, 4.544, 17.781], [5.406, 5.243, 14.792], [8.976, 5.434, 12.932], [9.595, 4.526, 18.329], [2.853, 1.078, 14.422], [5.391, 10.282, 14.756], [6.478, 5.786, 13.829], [6.507, 1.726, 16.02], [10.366, 3.65, 11.771], [3.033, 2.704, 19.867], [8.826, 2.969, 13.516], [5.79, 5.634, 16.216], [9.664, 2.878, 19.583], [1.816, 7.919, 18.184], [1.981, 5.635, 14.406], [5.29, 3.73, 14.548], [0.31, 4.312, 14.195], [5.326, 9.137, 19.58], [1.958, 9.851, 13.708], [0.188, 0.17, 13.395], [9.748, 4.149, 13.134], [4.007, 5.814, 14.433], [9.626, 8.722, 17.563]]}, "run_times": ["melt and quench of 2 cells with the learned potential PET-MAD, 64 runs (169 atoms): 2,249 to 5,240 s each on 4 vCPUs (AMD EPYC, Intel Xeon).", "r²SCAN relaxation, 126 runs (169 atoms): 118 to 813 s each on 16 vCPUs (AMD EPYC, Intel Xeon).", "HSE06 single point, 3 runs (169 atoms): 500 to 731 s each on 16 vCPUs (AMD EPYC)."]}